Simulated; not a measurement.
{"material": "amorphous Y₀.₇Al₀.₃O₁.₅ on GaN", "family": "amorphous insulators on GaN and silicon carbide", "design": {"channel": "GaN", "host": "Y", "guest": "Al", "share": 0.3, "nitrogen": 0}, "what": "one periodic stack of amorphous Y₀.₇Al₀.₃O₁.₅ and GaN(0001), with two interfaces", "formula": "Al13Ga120Y31H18N120O75", "method": "Quenched from the melt with the learned potential PET-MAD, and partly relaxed in r²SCAN with the channel's inner planes held. The barriers use this stack's line-up, HSE06 edges for the channel, and dielectric-dependent PBE0 edges for the vibrating glass. The channel is two mirrored halves, whose backs are capped with hydrogen and face each other across a gap.", "check_against_measurements": {"summary": "Barriers for holes were compared with 18 photoemission values from three groups, mostly of simple oxides on GaN. A change of insulator within one group's values was 0.63 eV off, against 1.03 eV for predicting no change, but among the metal oxides alone it was hardly better than predicting no change. Barriers for electrons failed the same check (1.6 eV off, no better than no change), and oxynitrides, the interface's own dipole and the other properties are unchecked.", "properties": {"barrier for holes": {"bar": "missed, with an error in a change of 0.63 eV, where 0.5 was allowed and predicting no change gives 1.03", "least_change_taken_as_resolved": "0.65 eV"}}, "failed": {"barrier for electrons": "an error in a change of 1.63 eV, against a bar of 0.50 and 1.60 for predicting no change"}}, "known_limit": "Against 12 measured cases on GaN and SiC, ten of this method's conduction edges were within about 0.8 eV, as often high as low. MgO's was about 3 eV too low, and that of an oxide of Al and Ti 1.5 eV too high. So a change in the barrier for electrons between insulators was no better than predicting none.", "caveats": ["By our own rule, a cell is partly crystallised if its cations' strongest Bragg peak is over half a perfect crystal's. Glassy ones have 0.15 to 0.4 of it, and some lie between.", "The hybrid's gaps of these glasses can miss those of real films by about 2 eV either way. Silica's is 9.9 eV against a measured 8.9 (Afanas'ev and Stesmans, 2000), and MgO's barriers on GaN are 2.3 eV for holes and 0.1 for electrons, against a measured 1.2 and 2.8 (Supardan and colleagues, 2019)."], "quench_ps": 13.8, "partly_crystallised": false, "strongest_bragg_peak_of_the_cations": 0.228, "barriers_ev": {"electrons": 1.039, "holes": 1.685}, "r2scan_gap_at_one_k_point_ev": 2.253, "largest_force_left_ev_angstrom": 0.055, "structure_from_learned_potential": {"lattice_angstrom": [[9.567, 5.524, 0.0], [-9.567, 5.524, 0.0], [0.0, 0.0, 46.757]], "sites_fractional": [["Ga", 0.9962, 0.4979, 0.6009], ["Ga", 0.163, 0.8304, 0.6006], ["Ga", 0.0021, 0.0054, 0.5983], ["Ga", 0.1654, 0.3315, 0.6014], ["Ga", 0.3301, 0.6656, 0.6001], ["Ga", 0.331, 0.1692, 0.5999], ["Ga", 0.5004, 0.5092, 0.6009], ["Ga", 0.6723, 0.8401, 0.6021], ["Ga", 0.5004, 0.0033, 0.6001], ["Ga", 0.6624, 0.3384, 0.5991], ["Ga", 0.8334, 0.6751, 0.6022], ["Ga", 0.8315, 0.1682, 0.597], ["N", 0.1628, 0.6641, 0.5863], ["N", 0.3317, 0.001, 0.5872], ["N", 0.1683, 0.17, 0.5852], ["N", 0.3302, 0.499, 0.5866], ["N", 0.5013, 0.8359, 0.5878], ["N", 0.4966, 0.3384, 0.5869], ["N", 0.6682, 0.6724, 0.5868], ["N", 0.8333, 0.0019, 0.5855], ["N", 0.6631, 0.1711, 0.5853], ["N", 0.8321, 0.5053, 0.5875], ["N", 0.9998, 0.8355, 0.5865], ["N", 0.0014, 0.3357, 0.5862], ["Ga", 0.1662, 0.6661, 0.5448], ["Ga", 0.333, 1.0, 0.545], ["Ga", 0.1671, 0.1676, 0.5441], ["Ga", 0.3327, 0.4993, 0.545], ["Ga", 0.5007, 0.8336, 0.5453], ["Ga", 0.4993, 0.3342, 0.5448], ["Ga", 0.6672, 0.6676, 0.5451], ["Ga", 0.8328, 0.9992, 0.5442], ["Ga", 0.6656, 0.1671, 0.5441], ["Ga", 0.8337, 0.5013, 0.5452], ["Ga", 0.9998, 0.833, 0.5448], ["Ga", 0.0013, 0.3345, 0.5446], ["N", 0.0, 0.5, 0.5308], ["N", 0.1667, 0.8333, 0.5308], ["N", 0.0, 0.0, 0.5308], ["N", 0.1667, 0.3333, 0.5308], ["N", 0.3333, 0.6667, 0.5308], ["N", 0.3333, 0.1667, 0.5308], ["N", 0.5, 0.5, 0.5308], ["N", 0.6667, 0.8333, 0.5308], ["N", 0.5, 0.0, 0.5308], ["N", 0.6667, 0.3333, 0.5308], ["N", 0.8333, 0.6667, 0.5308], ["N", 0.8333, 0.1667, 0.5308], ["Ga", 0.0, 0.5, 0.489], ["Ga", 0.1667, 0.8333, 0.489], ["Ga", 0.0, 0.0, 0.489], ["Ga", 0.1667, 0.3333, 0.489], ["Ga", 0.3333, 0.6667, 0.489], ["Ga", 0.3333, 0.1667, 0.489], ["Ga", 0.5, 0.5, 0.489], ["Ga", 0.6667, 0.8333, 0.489], ["Ga", 0.5, 0.0, 0.489], ["Ga", 0.6667, 0.3333, 0.489], ["Ga", 0.8333, 0.6667, 0.489], ["Ga", 0.8333, 0.1667, 0.489], ["N", 0.1667, 0.6667, 0.4753], ["N", 0.3333, 1.0, 0.4753], ["N", 0.1667, 0.1667, 0.4753], ["N", 0.3333, 0.5, 0.4753], ["N", 0.5, 0.8333, 0.4753], ["N", 0.5, 0.3333, 0.4753], ["N", 0.6667, 0.6667, 0.4753], ["N", 0.8333, 1.0, 0.4753], ["N", 0.6667, 0.1667, 0.4753], ["N", 0.8333, 0.5, 0.4753], ["N", 0.0, 0.8333, 0.4753], ["N", 1.0, 0.3333, 0.4753], ["Ga", 0.1667, 0.6667, 0.4334], ["Ga", 0.3333, 1.0, 0.4334], ["Ga", 0.1667, 0.1667, 0.4334], ["Ga", 0.3333, 0.5, 0.4334], ["Ga", 0.5, 0.8333, 0.4334], ["Ga", 0.5, 0.3333, 0.4334], ["Ga", 0.6667, 0.6667, 0.4334], ["Ga", 0.8333, 1.0, 0.4334], ["Ga", 0.6667, 0.1667, 0.4334], ["Ga", 0.8333, 0.5, 0.4334], ["Ga", 0.0, 0.8333, 0.4334], ["Ga", 1.0, 0.3333, 0.4334], ["N", 0.0, 0.5, 0.4197], ["N", 0.1667, 0.8333, 0.4197], ["N", 0.0, 0.0, 0.4197], ["N", 0.1667, 0.3333, 0.4197], ["N", 0.3333, 0.6667, 0.4197], ["N", 0.3333, 0.1667, 0.4197], ["N", 0.5, 0.5, 0.4197], ["N", 0.6667, 0.8333, 0.4197], ["N", 0.5, 0.0, 0.4197], ["N", 0.6667, 0.3333, 0.4197], ["N", 0.8333, 0.6667, 0.4197], ["N", 0.8333, 0.1667, 0.4197], ["Ga", 0.0, 0.5, 0.3779], ["Ga", 0.1667, 0.8333, 0.3779], ["Ga", 0.0, 0.0, 0.3779], ["Ga", 0.1667, 0.3333, 0.3779], ["Ga", 0.3333, 0.6667, 0.3779], ["Ga", 0.3333, 0.1667, 0.3779], ["Ga", 0.5, 0.5, 0.3779], ["Ga", 0.6667, 0.8333, 0.3779], ["Ga", 0.5, 0.0, 0.3779], ["Ga", 0.6667, 0.3333, 0.3779], ["Ga", 0.8333, 0.6667, 0.3779], ["Ga", 0.8333, 0.1667, 0.3779], ["N", 0.1667, 0.6667, 0.3642], ["N", 0.3333, 1.0, 0.3642], ["N", 0.1667, 0.1667, 0.3642], ["N", 0.3333, 0.5, 0.3642], ["N", 0.5, 0.8333, 0.3642], ["N", 0.5, 0.3333, 0.3642], ["N", 0.6667, 0.6667, 0.3642], ["N", 0.8333, 1.0, 0.3642], ["N", 0.6667, 0.1667, 0.3642], ["N", 0.8333, 0.5, 0.3642], ["N", 0.0, 0.8333, 0.3642], ["N", 1.0, 0.3333, 0.3642], ["H", 0.3333, 1.0, 0.3424], ["H", 0.1667, 0.1667, 0.3424], ["H", 0.3333, 0.5, 0.3424], ["H", 0.5, 0.8333, 0.3424], ["H", 0.6667, 0.6667, 0.3424], ["H", 0.6667, 0.1667, 0.3424], ["H", 0.8333, 0.5, 0.3424], ["H", 0.0, 0.8333, 0.3424], ["H", 1.0, 0.3333, 0.3424], ["Ga", 0.0054, 0.4964, 0.0001], ["Ga", 0.1684, 0.8327, 0.9999], ["Ga", 0.0077, 0.0018, 0.9988], ["Ga", 0.1753, 0.3331, 0.0002], ["Ga", 0.3423, 0.6679, 0.9986], ["Ga", 0.3381, 0.1683, 0.0018], ["Ga", 0.5095, 0.5005, 0.9967], ["Ga", 0.6748, 0.8342, 0.0], ["Ga", 0.5046, 0.0011, 0.0022], ["Ga", 0.6715, 0.335, 0.9984], ["Ga", 0.8397, 0.668, 0.0021], ["Ga", 0.8398, 0.1663, 0.0039], ["N", 0.1723, 0.6657, 0.0128], ["N", 0.3363, 0.9987, 0.0141], ["N", 0.1702, 0.1666, 0.0143], ["N", 0.3423, 0.5011, 0.0122], ["N", 0.5069, 0.8343, 0.0135], ["N", 0.5078, 0.3359, 0.0134], ["N", 0.6689, 0.6652, 0.0138], ["N", 0.8393, 0.9993, 0.0144], ["N", 0.6715, 0.1696, 0.0143], ["N", 0.8389, 0.4982, 0.0131], ["N", 0.006, 0.8352, 0.0146], ["N", 0.0088, 0.3338, 0.0147], ["Ga", 0.1677, 0.6667, 0.0549], ["Ga", 0.3331, 0.9995, 0.0558], ["Ga", 0.1662, 0.1663, 0.0556], ["Ga", 0.3352, 0.5003, 0.0546], ["Ga", 0.5009, 0.8329, 0.0554], ["Ga", 0.5017, 0.3347, 0.0551], ["Ga", 0.6659, 0.6658, 0.0553], ["Ga", 0.8342, 0.9989, 0.0558], ["Ga", 0.667, 0.1678, 0.0559], ["Ga", 0.8338, 0.4992, 0.0552], ["Ga", 0.0012, 0.8342, 0.0557], ["Ga", 0.002, 0.3342, 0.0561], ["N", 0.0, 0.5, 0.0692], ["N", 0.1667, 0.8333, 0.0692], ["N", 0.0, 0.0, 0.0692], ["N", 0.1667, 0.3333, 0.0692], ["N", 0.3333, 0.6667, 0.0692], ["N", 0.3333, 0.1667, 0.0692], ["N", 0.5, 0.5, 0.0692], ["N", 0.6667, 0.8333, 0.0692], ["N", 0.5, 0.0, 0.0692], ["N", 0.6667, 0.3333, 0.0692], ["N", 0.8333, 0.6667, 0.0692], ["N", 0.8333, 0.1667, 0.0692], ["Ga", 0.0, 0.5, 0.1111], ["Ga", 0.1667, 0.8333, 0.1111], ["Ga", 0.0, 0.0, 0.1111], ["Ga", 0.1667, 0.3333, 0.1111], ["Ga", 0.3333, 0.6667, 0.1111], ["Ga", 0.3333, 0.1667, 0.1111], ["Ga", 0.5, 0.5, 0.1111], ["Ga", 0.6667, 0.8333, 0.1111], ["Ga", 0.5, 0.0, 0.1111], ["Ga", 0.6667, 0.3333, 0.1111], ["Ga", 0.8333, 0.6667, 0.1111], ["Ga", 0.8333, 0.1667, 0.1111], ["N", 0.1667, 0.6667, 0.1248], ["N", 0.3333, 1.0, 0.1248], ["N", 0.1667, 0.1667, 0.1248], ["N", 0.3333, 0.5, 0.1248], ["N", 0.5, 0.8333, 0.1248], ["N", 0.5, 0.3333, 0.1248], ["N", 0.6667, 0.6667, 0.1248], ["N", 0.8333, 1.0, 0.1248], ["N", 0.6667, 0.1667, 0.1248], ["N", 0.8333, 0.5, 0.1248], ["N", 0.0, 0.8333, 0.1248], ["N", 1.0, 0.3333, 0.1248], ["Ga", 0.1667, 0.6667, 0.1666], ["Ga", 0.3333, 1.0, 0.1666], ["Ga", 0.1667, 0.1667, 0.1666], ["Ga", 0.3333, 0.5, 0.1666], ["Ga", 0.5, 0.8333, 0.1666], ["Ga", 0.5, 0.3333, 0.1666], ["Ga", 0.6667, 0.6667, 0.1666], ["Ga", 0.8333, 1.0, 0.1666], ["Ga", 0.6667, 0.1667, 0.1666], ["Ga", 0.8333, 0.5, 0.1666], ["Ga", 0.0, 0.8333, 0.1666], ["Ga", 1.0, 0.3333, 0.1666], ["N", 0.0, 0.5, 0.1803], ["N", 0.1667, 0.8333, 0.1803], ["N", 0.0, 0.0, 0.1803], ["N", 0.1667, 0.3333, 0.1803], ["N", 0.3333, 0.6667, 0.1803], ["N", 0.3333, 0.1667, 0.1803], ["N", 0.5, 0.5, 0.1803], ["N", 0.6667, 0.8333, 0.1803], ["N", 0.5, 0.0, 0.1803], ["N", 0.6667, 0.3333, 0.1803], ["N", 0.8333, 0.6667, 0.1803], ["N", 0.8333, 0.1667, 0.1803], ["Ga", 0.0, 0.5, 0.2222], ["Ga", 0.1667, 0.8333, 0.2222], ["Ga", 0.0, 0.0, 0.2222], ["Ga", 0.1667, 0.3333, 0.2222], ["Ga", 0.3333, 0.6667, 0.2222], ["Ga", 0.3333, 0.1667, 0.2222], ["Ga", 0.5, 0.5, 0.2222], ["Ga", 0.6667, 0.8333, 0.2222], ["Ga", 0.5, 0.0, 0.2222], ["Ga", 0.6667, 0.3333, 0.2222], ["Ga", 0.8333, 0.6667, 0.2222], ["Ga", 0.8333, 0.1667, 0.2222], ["N", 0.1667, 0.6667, 0.2359], ["N", 0.3333, 1.0, 0.2359], ["N", 0.1667, 0.1667, 0.2359], ["N", 0.3333, 0.5, 0.2359], ["N", 0.5, 0.8333, 0.2359], ["N", 0.5, 0.3333, 0.2359], ["N", 0.6667, 0.6667, 0.2359], ["N", 0.8333, 1.0, 0.2359], ["N", 0.6667, 0.1667, 0.2359], ["N", 0.8333, 0.5, 0.2359], ["N", 0.0, 0.8333, 0.2359], ["N", 1.0, 0.3333, 0.2359], ["H", 0.3333, 1.0, 0.2577], ["H", 0.1667, 0.1667, 0.2577], ["H", 0.3333, 0.5, 0.2577], ["H", 0.5, 0.8333, 0.2577], ["H", 0.6667, 0.6667, 0.2577], ["H", 0.6667, 0.1667, 0.2577], ["H", 0.8333, 0.5, 0.2577], ["H", 0.0, 0.8333, 0.2577], ["H", 1.0, 0.3333, 0.2577], ["O", 0.1072, 0.4607, 0.6954], ["O", 0.0396, 0.2589, 0.8581], ["O", 0.9435, 0.4941, 0.8449], ["O", 0.714, 0.4428, 0.8073], ["O", 0.99, 0.6464, 0.6966], ["O", 0.8266, 0.0724, 0.7692], ["O", 0.02, 0.6838, 0.7945], ["O", 0.6834, 0.3257, 0.9576], ["O", 0.6962, 0.8376, 0.9604], ["Y", 0.6745, 0.7925, 0.8545], ["Al", 0.6887, 0.1727, 0.9494], ["O", 0.147, 0.2953, 0.6405], ["Y", 0.8123, 0.1419, 0.8814], ["O", 0.3462, 0.8396, 0.9128], ["O", 0.2289, 0.6587, 0.8216], ["Al", 0.0074, 0.3127, 0.9488], ["O", 0.2782, 0.3933, 0.7996], ["Y", 0.7847, 0.6645, 0.7965], ["Y", 0.8257, 0.5198, 0.6655], ["O", 0.9807, 0.4812, 0.6411], ["O", 0.1707, 0.8147, 0.6394], ["O", 0.7366, 0.3145, 0.7558], ["Al", 0.4428, 0.4639, 0.8669], ["Y", 0.637, 0.6158, 0.7286], ["Al", 0.7903, 0.9927, 0.803], ["O", 0.4625, 0.3449, 0.8436], ["O", 0.1356, 0.0312, 0.8555], ["O", 0.924, 0.0932, 0.691], ["O", 0.454, 0.5455, 0.6994], ["Y", 0.5447, 0.8563, 0.9316], ["O", 0.6799, 0.0878, 0.9176], ["Al", 0.0465, 0.5588, 0.814], ["O", 0.0155, 0.0228, 0.6371], ["Y", 0.5245, 0.0994, 0.7718], ["Y", 0.2431, 0.119, 0.723], ["O", 0.3181, 0.17, 0.6402], ["O", 0.7564, 0.252, 0.684], ["O", 0.0233, 0.4746, 0.9605], ["Y", 0.439, 0.3342, 0.7932], ["O", 0.8447, 0.1897, 0.9642], ["O", 0.9712, 0.4051, 0.7926], ["O", 0.558, 0.5559, 0.7749], ["Y", 0.8802, 0.8854, 0.6686], ["O", 0.3268, 0.6548, 0.6391], ["O", 0.5268, 0.0254, 0.9622], ["Y", 0.3785, 0.8173, 0.7348], ["O", 0.354, 0.1572, 0.9044], ["O", 0.1517, 0.5458, 0.8899], ["O", 0.4337, 0.8713, 0.7833], ["Y", 0.1803, 0.6629, 0.9372], ["O", 0.8086, 0.1717, 0.6354], ["Al", 0.0166, 0.5761, 0.877], ["O", 0.865, 0.5271, 0.8968], ["O", 0.1605, 0.2378, 0.7468], ["Y", 0.2488, 0.4314, 0.7196], ["O", 0.8377, 0.6786, 0.9634], ["Y", 0.3402, 0.0137, 0.937], ["Y", 0.0627, 0.2595, 0.7843], ["Al", 0.7875, 0.3462, 0.791], ["O", 0.6583, 0.4669, 0.6991], ["O", 0.9946, 0.2862, 0.9118], ["O", 0.4441, 0.2297, 0.7516], ["O", 0.9712, 0.0757, 0.8132], ["Y", 0.2511, 0.8643, 0.8015], ["O", 0.1648, 0.323, 0.9599], ["Y", 0.3587, 0.1233, 0.8584], ["O", 0.5711, 0.0294, 0.7306], ["O", 0.4215, 0.9585, 0.8452], ["O", 0.5187, 0.482, 0.9571], ["O", 0.4586, 0.6078, 0.8461], ["Y", 0.3423, 0.322, 0.933], ["O", 0.9951, 0.9836, 0.9603], ["Y", 0.4603, 0.3679, 0.6695], ["O", 0.6973, 0.8156, 0.7064], ["Y", 0.3237, 0.9842, 0.6648], ["O", 0.7016, 0.8094, 0.8056], ["O", 0.1219, 0.758, 0.8745], ["O", 0.5517, 0.8176, 0.8869], ["Y", 0.4033, 0.6244, 0.7955], ["O", 0.3517, 0.8082, 0.6891], ["Al", 0.1612, 0.1489, 0.6583], ["O", 0.6924, 0.8485, 0.6418], ["Al", 0.1285, 0.3744, 0.886], ["O", 0.8253, 0.7676, 0.9135], ["Al", 0.0239, 0.0967, 0.8489], ["O", 0.3336, 0.1695, 0.9631], ["O", 0.84, 0.6905, 0.6421], ["Y", 0.0124, 0.6793, 0.7416], ["O", 0.6511, 0.3316, 0.6399], ["Y", 0.9751, 0.2834, 0.6669], ["O", 0.5161, 0.0358, 0.6403], ["O", 0.3154, 0.6089, 0.7518], ["Al", 0.5997, 0.0816, 0.8366], ["Al", 0.8498, 0.8343, 0.9483], ["O", 0.5078, 0.5324, 0.64], ["O", 0.6582, 0.213, 0.8629], ["Y", 0.6232, 0.2647, 0.7167], ["Y", 0.506, 0.7085, 0.6651], ["O", 0.2948, 0.3962, 0.8902], ["O", 0.2495, 0.2693, 0.6893], ["O", 0.4265, 0.1638, 0.6942], ["O", 0.3656, 0.0992, 0.8053], ["Y", 0.9665, 0.8255, 0.8777], ["O", 0.5796, 0.4867, 0.8908], ["O", 0.7088, 0.0081, 0.8369], ["O", 0.3601, 0.6868, 0.9592], ["O", 0.1306, 0.9977, 0.684], ["O", 0.8043, 0.6864, 0.847], ["Y", 0.716, 0.5305, 0.9295], ["Y", 0.7128, 0.441, 0.8568], ["Y", 0.1612, 0.6438, 0.6669], ["O", 0.2175, 0.8707, 0.7497], ["O", 0.6735, 0.1795, 0.8056], ["O", 0.8427, 0.7059, 0.751], ["Y", 0.7692, 0.0267, 0.7238], ["Al", 0.6726, 0.1864, 0.6502], ["O", 0.8826, 0.9801, 0.8715], ["Y", 0.3427, 0.756, 0.8686], ["O", 0.1778, 0.8298, 0.9604]]}, "structure_after_r2scan": {"lattice_angstrom": [[9.567, 5.524, 0.0], [-9.567, 5.524, 0.0], [0.0, 0.0, 46.757]], "sites_fractional": [["Ga", 0.9944, 0.4963, 0.6011], ["Ga", 0.1619, 0.8292, 0.6005], ["Ga", 0.0, 0.0035, 0.5982], ["Ga", 0.1635, 0.3295, 0.6012], ["Ga", 0.3278, 0.6632, 0.6], ["Ga", 0.3288, 0.1676, 0.5999], ["Ga", 0.499, 0.5073, 0.6008], ["Ga", 0.6692, 0.8375, 0.6018], ["Ga", 0.4986, 0.0017, 0.6001], ["Ga", 0.6613, 0.3357, 0.5995], ["Ga", 0.832, 0.674, 0.6017], ["Ga", 0.8298, 0.1666, 0.5972], ["N", 0.1609, 0.6626, 0.5864], ["N", 0.3305, 1.0, 0.5872], ["N", 0.1663, 0.1682, 0.5852], ["N", 0.3288, 0.4973, 0.5866], ["N", 0.4988, 0.834, 0.5877], ["N", 0.4957, 0.3365, 0.5872], ["N", 0.6665, 0.6709, 0.5866], ["N", 0.8313, 0.0004, 0.5856], ["N", 0.6617, 0.1693, 0.5854], ["N", 0.8303, 0.5035, 0.5877], ["N", 0.9989, 0.8345, 0.5864], ["N", 0.9996, 0.3344, 0.5864], ["Ga", 0.1658, 0.6659, 0.5448], ["Ga", 0.3328, 1.0, 0.5451], ["Ga", 0.1669, 0.1674, 0.5442], ["Ga", 0.3325, 0.4991, 0.545], ["Ga", 0.5003, 0.8334, 0.5453], ["Ga", 0.4992, 0.334, 0.545], ["Ga", 0.667, 0.6674, 0.545], ["Ga", 0.8326, 0.9992, 0.5442], ["Ga", 0.6655, 0.167, 0.5441], ["Ga", 0.8334, 0.5011, 0.5453], ["Ga", 0.9998, 0.8329, 0.5448], ["Ga", 0.0012, 0.3344, 0.5447], ["N", 0.0, 0.5, 0.5308], ["N", 0.1667, 0.8333, 0.5308], ["N", 0.0, 0.0, 0.5308], ["N", 0.1667, 0.3333, 0.5308], ["N", 0.3333, 0.6667, 0.5308], ["N", 0.3333, 0.1667, 0.5308], ["N", 0.5, 0.5, 0.5308], ["N", 0.6667, 0.8333, 0.5308], ["N", 0.5, 0.0, 0.5308], ["N", 0.6667, 0.3333, 0.5308], ["N", 0.8333, 0.6667, 0.5308], ["N", 0.8333, 0.1667, 0.5308], ["Ga", 0.0, 0.5, 0.489], ["Ga", 0.1667, 0.8333, 0.489], ["Ga", 0.0, 0.0, 0.489], ["Ga", 0.1667, 0.3333, 0.489], ["Ga", 0.3333, 0.6667, 0.489], ["Ga", 0.3333, 0.1667, 0.489], ["Ga", 0.5, 0.5, 0.489], ["Ga", 0.6667, 0.8333, 0.489], ["Ga", 0.5, 0.0, 0.489], ["Ga", 0.6667, 0.3333, 0.489], ["Ga", 0.8333, 0.6667, 0.489], ["Ga", 0.8333, 0.1667, 0.489], ["N", 0.1667, 0.6667, 0.4753], ["N", 0.3333, 1.0, 0.4753], ["N", 0.1667, 0.1667, 0.4753], ["N", 0.3333, 0.5, 0.4753], ["N", 0.5, 0.8333, 0.4753], ["N", 0.5, 0.3333, 0.4753], ["N", 0.6667, 0.6667, 0.4753], ["N", 0.8333, 1.0, 0.4753], ["N", 0.6667, 0.1667, 0.4753], ["N", 0.8333, 0.5, 0.4753], ["N", 0.0, 0.8333, 0.4753], ["N", 1.0, 0.3333, 0.4753], ["Ga", 0.1667, 0.6667, 0.4334], ["Ga", 0.3333, 1.0, 0.4334], ["Ga", 0.1667, 0.1667, 0.4334], ["Ga", 0.3333, 0.5, 0.4334], ["Ga", 0.5, 0.8333, 0.4334], ["Ga", 0.5, 0.3333, 0.4334], ["Ga", 0.6667, 0.6667, 0.4334], ["Ga", 0.8333, 1.0, 0.4334], ["Ga", 0.6667, 0.1667, 0.4334], ["Ga", 0.8333, 0.5, 0.4334], ["Ga", 0.0, 0.8333, 0.4334], ["Ga", 1.0, 0.3333, 0.4334], ["N", 0.0, 0.5, 0.4197], ["N", 0.1667, 0.8333, 0.4197], ["N", 0.0, 0.0, 0.4197], ["N", 0.1667, 0.3333, 0.4197], ["N", 0.3333, 0.6667, 0.4197], ["N", 0.3333, 0.1667, 0.4197], ["N", 0.5, 0.5, 0.4197], ["N", 0.6667, 0.8333, 0.4197], ["N", 0.5, 0.0, 0.4197], ["N", 0.6667, 0.3333, 0.4197], ["N", 0.8333, 0.6667, 0.4197], ["N", 0.8333, 0.1667, 0.4197], ["Ga", 0.0, 0.5, 0.3779], ["Ga", 0.1667, 0.8333, 0.3779], ["Ga", 0.0, 0.0, 0.3779], ["Ga", 0.1667, 0.3333, 0.3779], ["Ga", 0.3333, 0.6667, 0.3779], ["Ga", 0.3333, 0.1667, 0.3779], ["Ga", 0.5, 0.5, 0.3779], ["Ga", 0.6667, 0.8333, 0.3779], ["Ga", 0.5, 0.0, 0.3779], ["Ga", 0.6667, 0.3333, 0.3779], ["Ga", 0.8333, 0.6667, 0.3779], ["Ga", 0.8333, 0.1667, 0.3779], ["N", 0.1667, 0.6667, 0.3642], ["N", 0.3333, 1.0, 0.3642], ["N", 0.1667, 0.1667, 0.3642], ["N", 0.3333, 0.5, 0.3642], ["N", 0.5, 0.8333, 0.3642], ["N", 0.5, 0.3333, 0.3642], ["N", 0.6667, 0.6667, 0.3642], ["N", 0.8333, 1.0, 0.3642], ["N", 0.6667, 0.1667, 0.3642], ["N", 0.8333, 0.5, 0.3642], ["N", 0.0, 0.8333, 0.3642], ["N", 1.0, 0.3333, 0.3642], ["H", 0.3333, 1.0, 0.3424], ["H", 0.1667, 0.1667, 0.3424], ["H", 0.3333, 0.5, 0.3424], ["H", 0.5, 0.8333, 0.3424], ["H", 0.6667, 0.6667, 0.3424], ["H", 0.6667, 0.1667, 0.3424], ["H", 0.8333, 0.5, 0.3424], ["H", 0.0, 0.8333, 0.3424], ["H", 1.0, 0.3333, 0.3424], ["Ga", 0.0026, 0.4955, 1.0], ["Ga", 0.1656, 0.8318, 0.9997], ["Ga", 0.0041, 0.0005, 0.9985], ["Ga", 0.1714, 0.3317, 0.9999], ["Ga", 0.3391, 0.6668, 0.9984], ["Ga", 0.3354, 0.1677, 0.0014], ["Ga", 0.5058, 0.4991, 0.9964], ["Ga", 0.6711, 0.8331, 0.0], ["Ga", 0.5012, 0.9999, 0.0022], ["Ga", 0.6688, 0.3344, 0.9982], ["Ga", 0.8365, 0.6671, 0.0016], ["Ga", 0.8365, 0.165, 0.0037], ["N", 0.1697, 0.6649, 0.0127], ["N", 0.3335, 0.9981, 0.0139], ["N", 0.1674, 0.1655, 0.014], ["N", 0.3391, 0.4999, 0.012], ["N", 0.5037, 0.8333, 0.0133], ["N", 0.5053, 0.3351, 0.0132], ["N", 0.666, 0.6641, 0.0136], ["N", 0.8364, 0.9985, 0.0143], ["N", 0.6688, 0.1688, 0.0141], ["N", 0.8364, 0.4978, 0.0128], ["N", 0.0032, 0.8341, 0.0142], ["N", 0.0056, 0.3327, 0.0145], ["Ga", 0.1673, 0.6667, 0.0549], ["Ga", 0.3327, 0.9995, 0.0557], ["Ga", 0.1659, 0.1661, 0.0555], ["Ga", 0.3348, 0.5001, 0.0545], ["Ga", 0.5005, 0.8328, 0.0554], ["Ga", 0.5013, 0.3346, 0.055], ["Ga", 0.6655, 0.6656, 0.0552], ["Ga", 0.834, 0.999, 0.0557], ["Ga", 0.6666, 0.1678, 0.0559], ["Ga", 0.8335, 0.4993, 0.0551], ["Ga", 0.0008, 0.8341, 0.0555], ["Ga", 0.0017, 0.334, 0.056], ["N", 0.0, 0.5, 0.0692], ["N", 0.1667, 0.8333, 0.0692], ["N", 0.0, 0.0, 0.0692], ["N", 0.1667, 0.3333, 0.0692], ["N", 0.3333, 0.6667, 0.0692], ["N", 0.3333, 0.1667, 0.0692], ["N", 0.5, 0.5, 0.0692], ["N", 0.6667, 0.8333, 0.0692], ["N", 0.5, 0.0, 0.0692], ["N", 0.6667, 0.3333, 0.0692], ["N", 0.8333, 0.6667, 0.0692], ["N", 0.8333, 0.1667, 0.0692], ["Ga", 0.0, 0.5, 0.1111], ["Ga", 0.1667, 0.8333, 0.1111], ["Ga", 0.0, 0.0, 0.1111], ["Ga", 0.1667, 0.3333, 0.1111], ["Ga", 0.3333, 0.6667, 0.1111], ["Ga", 0.3333, 0.1667, 0.1111], ["Ga", 0.5, 0.5, 0.1111], ["Ga", 0.6667, 0.8333, 0.1111], ["Ga", 0.5, 0.0, 0.1111], ["Ga", 0.6667, 0.3333, 0.1111], ["Ga", 0.8333, 0.6667, 0.1111], ["Ga", 0.8333, 0.1667, 0.1111], ["N", 0.1667, 0.6667, 0.1248], ["N", 0.3333, 1.0, 0.1248], ["N", 0.1667, 0.1667, 0.1248], ["N", 0.3333, 0.5, 0.1248], ["N", 0.5, 0.8333, 0.1248], ["N", 0.5, 0.3333, 0.1248], ["N", 0.6667, 0.6667, 0.1248], ["N", 0.8333, 1.0, 0.1248], ["N", 0.6667, 0.1667, 0.1248], ["N", 0.8333, 0.5, 0.1248], ["N", 0.0, 0.8333, 0.1248], ["N", 1.0, 0.3333, 0.1248], ["Ga", 0.1667, 0.6667, 0.1666], ["Ga", 0.3333, 1.0, 0.1666], ["Ga", 0.1667, 0.1667, 0.1666], ["Ga", 0.3333, 0.5, 0.1666], ["Ga", 0.5, 0.8333, 0.1666], ["Ga", 0.5, 0.3333, 0.1666], ["Ga", 0.6667, 0.6667, 0.1666], ["Ga", 0.8333, 1.0, 0.1666], ["Ga", 0.6667, 0.1667, 0.1666], ["Ga", 0.8333, 0.5, 0.1666], ["Ga", 0.0, 0.8333, 0.1666], ["Ga", 1.0, 0.3333, 0.1666], ["N", 0.0, 0.5, 0.1803], ["N", 0.1667, 0.8333, 0.1803], ["N", 0.0, 0.0, 0.1803], ["N", 0.1667, 0.3333, 0.1803], ["N", 0.3333, 0.6667, 0.1803], ["N", 0.3333, 0.1667, 0.1803], ["N", 0.5, 0.5, 0.1803], ["N", 0.6667, 0.8333, 0.1803], ["N", 0.5, 0.0, 0.1803], ["N", 0.6667, 0.3333, 0.1803], ["N", 0.8333, 0.6667, 0.1803], ["N", 0.8333, 0.1667, 0.1803], ["Ga", 0.0, 0.5, 0.2222], ["Ga", 0.1667, 0.8333, 0.2222], ["Ga", 0.0, 0.0, 0.2222], ["Ga", 0.1667, 0.3333, 0.2222], ["Ga", 0.3333, 0.6667, 0.2222], ["Ga", 0.3333, 0.1667, 0.2222], ["Ga", 0.5, 0.5, 0.2222], ["Ga", 0.6667, 0.8333, 0.2222], ["Ga", 0.5, 0.0, 0.2222], ["Ga", 0.6667, 0.3333, 0.2222], ["Ga", 0.8333, 0.6667, 0.2222], ["Ga", 0.8333, 0.1667, 0.2222], ["N", 0.1667, 0.6667, 0.2359], ["N", 0.3333, 1.0, 0.2359], ["N", 0.1667, 0.1667, 0.2359], ["N", 0.3333, 0.5, 0.2359], ["N", 0.5, 0.8333, 0.2359], ["N", 0.5, 0.3333, 0.2359], ["N", 0.6667, 0.6667, 0.2359], ["N", 0.8333, 1.0, 0.2359], ["N", 0.6667, 0.1667, 0.2359], ["N", 0.8333, 0.5, 0.2359], ["N", 0.0, 0.8333, 0.2359], ["N", 1.0, 0.3333, 0.2359], ["H", 0.3333, 1.0, 0.2577], ["H", 0.1667, 0.1667, 0.2577], ["H", 0.3333, 0.5, 0.2577], ["H", 0.5, 0.8333, 0.2577], ["H", 0.6667, 0.6667, 0.2577], ["H", 0.6667, 0.1667, 0.2577], ["H", 0.8333, 0.5, 0.2577], ["H", 0.0, 0.8333, 0.2577], ["H", 1.0, 0.3333, 0.2577], ["O", 0.1021, 0.4582, 0.6958], ["O", 0.0274, 0.2555, 0.8573], ["O", 0.9329, 0.4957, 0.8439], ["O", 0.7049, 0.4435, 0.807], ["O", 0.9838, 0.6433, 0.6967], ["O", 0.8082, 0.0683, 0.7683], ["O", 0.011, 0.6829, 0.7924], ["O", 0.6777, 0.324, 0.9573], ["O", 0.6877, 0.8363, 0.9603], ["Y", 0.6617, 0.7898, 0.8542], ["Al", 0.6816, 0.1699, 0.9494], ["O", 0.1418, 0.2913, 0.6402], ["Y", 0.8007, 0.1388, 0.8812], ["O", 0.3355, 0.8369, 0.9124], ["O", 0.2174, 0.6586, 0.8206], ["Al", 0.0, 0.3108, 0.9485], ["O", 0.2627, 0.395, 0.798], ["Y", 0.7683, 0.6622, 0.796], ["Y", 0.8198, 0.5211, 0.6652], ["O", 0.976, 0.4795, 0.6413], ["O", 0.1687, 0.8134, 0.6392], ["O", 0.721, 0.31, 0.7561], ["Al", 0.4305, 0.4626, 0.8666], ["Y", 0.6209, 0.6154, 0.7286], ["Al", 0.7711, 0.9879, 0.8022], ["O", 0.4485, 0.3438, 0.8431], ["O", 0.1216, 0.0272, 0.8542], ["O", 0.9146, 0.0864, 0.6905], ["O", 0.4424, 0.5377, 0.6985], ["Y", 0.5357, 0.8533, 0.9313], ["O", 0.6697, 0.0854, 0.9174], ["Al", 0.0353, 0.558, 0.8128], ["O", 0.0084, 0.0185, 0.6371], ["Y", 0.5094, 0.1005, 0.7716], ["Y", 0.2317, 0.1136, 0.7234], ["O", 0.3117, 0.1669, 0.6402], ["O", 0.7443, 0.2309, 0.6858], ["O", 0.0174, 0.4729, 0.9603], ["Y", 0.4206, 0.3323, 0.7928], ["O", 0.8384, 0.1867, 0.9639], ["O", 0.9583, 0.4023, 0.792], ["O", 0.5465, 0.5523, 0.7749], ["Y", 0.8705, 0.8831, 0.6684], ["O", 0.3195, 0.6497, 0.639], ["O", 0.5199, 0.0224, 0.9621], ["Y", 0.3682, 0.8195, 0.7346], ["O", 0.339, 0.1527, 0.9039], ["O", 0.1409, 0.5444, 0.8888], ["O", 0.4168, 0.8718, 0.7828], ["Y", 0.1727, 0.661, 0.9371], ["O", 0.807, 0.1716, 0.6355], ["Al", 0.0078, 0.5772, 0.8758], ["O", 0.8575, 0.5331, 0.8958], ["O", 0.1454, 0.2316, 0.7471], ["Y", 0.2409, 0.4276, 0.7205], ["O", 0.8305, 0.6774, 0.9628], ["Y", 0.3339, 0.0123, 0.9365], ["Y", 0.0455, 0.2536, 0.7843], ["Al", 0.7744, 0.3437, 0.7911], ["O", 0.6515, 0.4687, 0.6987], ["O", 0.9849, 0.2853, 0.9114], ["O", 0.4327, 0.2332, 0.751], ["O", 0.9525, 0.067, 0.8125], ["Y", 0.2384, 0.8654, 0.8023], ["O", 0.1572, 0.3201, 0.9596], ["Y", 0.3448, 0.1228, 0.8579], ["O", 0.5549, 0.0293, 0.7306], ["O", 0.4085, 0.9592, 0.8447], ["O", 0.5107, 0.4798, 0.9567], ["O", 0.4454, 0.6058, 0.8459], ["Y", 0.3319, 0.3186, 0.9328], ["O", 0.9866, 0.9821, 0.9599], ["Y", 0.4487, 0.3659, 0.6701], ["O", 0.6778, 0.8147, 0.7059], ["Y", 0.3186, 0.9827, 0.6652], ["O", 0.6786, 0.8039, 0.8049], ["O", 0.1129, 0.759, 0.8726], ["O", 0.5398, 0.8156, 0.8866], ["Y", 0.3947, 0.6272, 0.7953], ["O", 0.3454, 0.807, 0.6888], ["Al", 0.1538, 0.1431, 0.6584], ["O", 0.6847, 0.8444, 0.6414], ["Al", 0.117, 0.3721, 0.8852], ["O", 0.8129, 0.7671, 0.9132], ["Al", 0.0085, 0.0918, 0.8481], ["O", 0.3291, 0.1686, 0.9628], ["O", 0.8373, 0.6904, 0.6415], ["Y", 0.003, 0.6927, 0.741], ["O", 0.6519, 0.3277, 0.6404], ["Y", 0.973, 0.2808, 0.6673], ["O", 0.5114, 0.0324, 0.6403], ["O", 0.3234, 0.615, 0.7503], ["Al", 0.5878, 0.0813, 0.8368], ["Al", 0.8405, 0.8327, 0.9481], ["O", 0.5052, 0.5304, 0.6399], ["O", 0.6494, 0.2133, 0.863], ["Y", 0.6139, 0.2659, 0.7166], ["Y", 0.4983, 0.7065, 0.6653], ["O", 0.2826, 0.3926, 0.8899], ["O", 0.2354, 0.264, 0.6895], ["O", 0.4182, 0.1646, 0.6941], ["O", 0.3503, 0.0995, 0.8048], ["Y", 0.9549, 0.8236, 0.8774], ["O", 0.5698, 0.4878, 0.89], ["O", 0.6943, 0.0049, 0.8366], ["O", 0.3528, 0.685, 0.9589], ["O", 0.1241, 0.9935, 0.6838], ["O", 0.7933, 0.6874, 0.846], ["Y", 0.7064, 0.5307, 0.9289], ["Y", 0.7027, 0.4415, 0.8562], ["Y", 0.1556, 0.6415, 0.6672], ["O", 0.2086, 0.8822, 0.7478], ["O", 0.6586, 0.1774, 0.8057], ["O", 0.8274, 0.7086, 0.7503], ["Y", 0.7546, 0.0311, 0.7221], ["Al", 0.6686, 0.18, 0.651], ["O", 0.8696, 0.9769, 0.871], ["Y", 0.3317, 0.7556, 0.8682], ["O", 0.1722, 0.8287, 0.9601]]}, "definitions": "The barrier for holes is the channel's valence edge less the insulator's, and that for electrons is the insulator's conduction edge less the channel's. By our own rule, the glass's valence edge passes over one filled level for every 20 anions, which in oxides usually puts it 0.2 to 0.7 eV under the highest, and with nitrogen can put it further. Its conduction edge passes over up to as many empty levels that are spread over fewer than ten atoms.", "run_times": ["r²SCAN and HSE06 on the channel's crystal (4 atoms): 11 s on 16 vCPUs (Intel Xeon).", "melt, quench and vibrations of the glass with PET-MAD, 6 runs (100 atoms): 963 to 3,438 s each on 4 vCPUs (AMD EPYC, Intel Xeon).", "r²SCAN relaxation of the glass in the DFT code, 6 runs (100 atoms): 77 to 180 s each on 16 vCPUs (AMD EPYC, Intel Xeon).", "levels of the glass in the DFT code, once with HSE06 and twice with dielectric-dependent PBE0, 6 runs (100 atoms): 174 to 291 s each on 16 vCPUs (AMD EPYC, Intel Xeon).", "melt and quench of the insulator on the channel with PET-MAD, 10 runs (287 atoms): 664 to 2,624 s each on 16 vCPUs (AMD EPYC, Intel Xeon).", "r²SCAN relaxation of the stack in the DFT code, 10 runs (377 atoms): 373 to 701 s each on 16 vCPUs (AMD EPYC, Intel Xeon)."]}